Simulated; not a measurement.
{"formula": "Ti8C2N3", "space_group": "C2/m", "property": "surface energy and work function", "of": {"face": "(2 2 1)", "termination": "Ti8C2N3, with Ti8C2N3 at 2.12 Å beneath it as cut"}, "method": {"name": "r²SCAN on a slab", "program": "dft", "known_error": "In our r²SCAN tests, work functions were 0.2 eV too low on average and up to 0.7 (37 faces of 16 crystals), and five elements' mean surface energies within 21% of measurement; compounds' are untested."}, "notes": ["The surface stress is rough: in our test on one face of a metal, it went from 0.8 to 1.9 N/m with the mesh and the thickness.", "The slab is bare and stoichiometric. A learned potential (PET-OMat) chose its cut and starting positions, from which r²SCAN relaxed it. A reconstruction may have been missed, and no other thickness was tried."], "structure": {"cell": {"a": 10.48, "b": 6.043, "c": 5.175, "beta": 109.97}, "sites": [["Ti", "4i", 0.1184, 0, 0.7433], ["Ti", "4i", 0.3772, 0, 0.2716], ["Ti", "8j", 0.1244, 0.2408, 0.2608], ["C", "4i", 0.252, 0, 0.5119], ["N", "2a", 0, 0, 0], ["N", "4h", 0, 0.2501, 0.5]], "relaxed_in": "r²SCAN", "starting_structure": "a calculated one from the Alexandria database", "slab": {"atoms": 65, "thickness_A": 10.6, "surface_cell": {"a": 6.05, "b": 11.98, "gamma": 89.8}}}, "values": {"surface_energy_J_per_m2": 1.93, "work_function_eV": 3.64, "tensile_surface_stress_averaged_over_directions_N_per_m": 2.6, "outer_atoms_move_out_from_slab_middle_A": {"Ti": {"least": -0.19, "greatest": -0.04}, "C": 0.11, "N": 0.07}}, "ground_state": {"method": "r²SCAN", "program": "dft", "energy_above_hull_meV_per_atom": 30, "magnetic_order": "none"}, "notes_on_the_results": {"notes": ["The cut breaks 44.1 Ti–Ti (2.84 to 3.16 Å), 8.3 Ti–N (2.07 to 2.11 Å) and 5.5 Ti–C (2.10 to 2.12 Å) bonds per nm², for the two new faces together."]}, "run_times": {"this_property": ["The learned potential PET-OMat, first guess at the structure, which DFT may not use (13 atoms): 12 s on 4 vCPUs (Intel Xeon).", "The learned potential PET-OMat, screening and relaxations of candidate slabs, 3 runs (at most 112 atoms): from 42 s (1 face) to 5.5 min (15 faces) on 16 vCPUs (AMD EPYC), summing to 7.1 min.", "r²SCAN relaxation in a fixed cell, 2 runs (24 k-points, cell with vacuum): 1.8 min (65 atoms, 6 steps) and 2.2 min (78 atoms, 5 steps) on 16 vCPUs (AMD EPYC).", "r²SCAN single point, 3 runs: from 43 s (13 atoms, 1,395 k-points) to 3.1 min (78 atoms, 54 k-points, cell with vacuum) on 16 vCPUs (AMD EPYC), summing to 5.2 min.", "r²SCAN single point (26 atoms, 756 k-points): 6 s on one H100 GPU.", "r²SCAN relaxation in a fixed cell, 2 runs (cell with vacuum, 5 steps): 39 s (26 atoms, 42 k-points) and 71 s (39 atoms, 36 k-points) on 16 vCPUs (Intel Xeon).", "r²SCAN single point, 2 runs (cell with vacuum): 51 s (26 atoms, 99 k-points) and 1.7 min (39 atoms, 81 k-points) on 16 vCPUs (Intel Xeon).", "r²SCAN single point, 2 runs (13 atoms): 62 s (1,134 k-points) and 4.3 min (1,287 k-points) on 4 vCPUs (Intel Xeon).", "Together these used 5.9 vCPU-hours and 6 s of an H100.", "These runs were for 4 cuts of its faces together."]}}